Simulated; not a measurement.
{"step": "Al(CH3)2Cl2* + Ir(CO)3* → Ir(CH3)(CO)3* + Al(CH3)Cl2*", "face": "IrAl(110)", "about": "Part of a network of reactions for the thermal atomic layer deposition of IrAl on itself. The slab was cut from the crystal at rev-vdW-DF2's lattice (a = 3.006 Å), and is 6.5 Å thick, with its lowest 50% of atoms held and Al and Ir outermost. In rev-vdW-DF2 it had the lowest surface energy, by only 1 to 3%, of 8 endings of 5 low-index faces that aren't polar, each in its smallest cell, at chemical potentials midway between those of the film's equilibria with its two neighbouring solids. In rev-vdW-DF2's tests of this slab with Cl, CO and an adatom, a finer k-mesh than the energies' moved an energy of adsorption by up to 0.04 eV (2.2%), a wider cell (where the site was the same) by 0.02 eV (1.0%), and more held layers by 0.08 eV (4.1%), where the percentages are of those energies' mean size.", "method": "Plane-wave PAW DFT in our DFT code. rev-vdW-DF2 made the structures and vibrations, from starts that learned potentials proposed, and r²SCAN+rVV10, optB88-vdW and RPBE are single points on those structures. optB88-vdW is close kin to rev-vdW-DF2, so their agreement shows little, and RPBE has no dispersion, so it binds large fragments too weakly. A star marks what is adsorbed. Each fragment is alone in its cell on a clean face, where a film that grows is crowded and rough. Energies are electronic, with no zero-point energy unless they say so. The slab is Al56Ir56, with its lowest 56 atoms held, in a cell of 1.79 nm² by 25 Å, with a dipole correction. Its k-mesh is 2×2 shifted for structures and 2×2 shifted for energies, which are extrapolated from a Gaussian smearing of 0.2 eV. Each energy had a search for lower electronic states. rev-vdW-DF2's also tested for a magnet, and the other methods have spin only where it found one. Wavenumbers are with the slab held still, so by the reduced mass the stretch of a bond to one of its atoms is too low, by up to about half where that atom is much the lighter. Reactants and products are each at their lowest found, and apart, from runs that aren't among those timed here. Atoms count as bonded within 1.22 times the sum of their covalent radii plus 0.1 Å, and hollows of different stacking aren't told apart.", "search": "The learned potential PET-MAD began 18 scans and 40 guesses with the bonds half made, and refined the lowest, which it also tried at 24 other places. Another learned potential climbed from 32 copies of the lowest tops. DFT tried 1 of the lowest paths, and a lower one may exist. Moves between sites and conformers are taken to be faster than the step. One calculator jumped between all these structures, which is the likely cause of any warning on its trajectory's energy.", "known_errors": ["Against 15 barriers of small molecules on Ru, Rh, Ir and NiAl, derived from measurements (three are those of functionals that match molecular beams, one of them RPBE), the mean absolute error was 0.41 eV (46% of the mean size) in rev-vdW-DF2, 0.50 (55%) in r²SCAN+rVV10, 0.35 (39%) in optB88-vdW and 0.16 (18%) in RPBE. On average rev-vdW-DF2 put the 7 from the gas 0.56 eV (77%) too low, the 5 splittings on the surface 0.29 eV (31%) too low and the 3 recombinations 0.28 eV (22%) too high. In rev-vdW-DF2, 29 differences between them of over 0.2 eV (0.87 on average) were 58% off, and 86% had the right sign. So rev-vdW-DF2 missed our pass mark (0.2 eV and 25%, with differences under 50% off and 85% right in sign). RPBE met it. Trends between faces are barely tested. No measured case had a halogen, a precursor or a large ligand, or was on Mo or a silicide.", "In all 26 whole reactions that were checked against tabulated enthalpies (of metal halides, carbonyls and RuO₄), all four methods put the way from the gaseous precursor to the film too far uphill, by a mean 1.6 to 1.9 eV a molecule (47% to 57% of the mean size). Their spread doesn't show this error, and how it's shared among the steps is unknown.", "A random 162 steps were searched again on PET-MAD alone, about three times as hard and from another seed. In rev-vdW-DF2 its top was over 0.1 eV lower (about 14% of a typical barrier) in 24, and that much higher in 11. Only 10 of the lower ones were converged saddles that lead to the products, and those were at most 0.5 eV lower.", "As a test of the program alone, VASP made r²SCAN+rVV10 single points on the same structures for 1099 steps of smaller fragments without spin. Its barriers differed from our DFT code's by a mean 0.004 eV (0.6% of their mean size), and by at most 0.03."], "outcome": "The top is a saddle that was converged on DFT's forces, with a negative curvature along its mode. DFT relaxations from its two sides gave the structures before and after it. Those could stop at 0.05 eV/Å, so either may be a shelf and no true minimum.", "top_above_the_reactants_eV": {"rev-vdW-DF2": 1.33, "r²SCAN+rVV10": 1.4, "optB88-vdW": 1.12, "RPBE": 1.14, "range": "0.28 eV, 22% of their mean size (0.28 eV without RPBE)"}, "reaction_energy_eV": {"rev-vdW-DF2": -0.65, "r²SCAN+rVV10": -0.61, "optB88-vdW": -0.75, "RPBE": -0.84, "range": "0.23 eV, 32% of their mean size (0.14 eV without RPBE)", "signs": "agree"}, "rates": {"about": "By transition-state theory, at kT/h over the highest in free energy of the top and the two sides, with no tunnelling, diffusion or count of equivalent paths. Where two fragments meet, a constant is per site, and is to be multiplied by both coverages. The adsorbate's atoms vibrate harmonically on a rigid slab, with imaginary modes and those under 50 cm⁻¹ raised to that, which understates the entropy of what is loosely bound.", "°C": [200, 300, 400], "forward": {"rev-vdW-DF2_zero_point_change_to_the_top_eV": -0.05, "rev-vdW-DF2_prefactor_over_the_top_at_300_°C_per_s": "3.1e+13", "log10_rate_constant_per_s": {"rev-vdW-DF2": [-0.2, 2.2, 4.0], "r²SCAN+rVV10": [-0.9, 1.7, 3.5], "optB88-vdW": [2.0, 4.1, 5.5], "RPBE": [1.9, 3.9, 5.4], "range": [2.9, 2.4, 2.0], "range_without_RPBE": [2.9, 2.4, 2.0]}}, "backward": {"rev-vdW-DF2_zero_point_change_to_the_top_eV": -0.06, "rev-vdW-DF2_prefactor_over_the_top_at_300_°C_per_s": "7.9e+12", "log10_rate_constant_per_s": {"rev-vdW-DF2": [-7.5, -4.0, -1.4], "r²SCAN+rVV10": [-7.8, -4.1, -1.6], "optB88-vdW": [-6.5, -3.1, -0.7], "RPBE": [-7.6, -4.0, -1.4], "range": [1.3, 1.0, 0.9], "range_without_RPBE": [1.3, 1.0, 0.9]}}}, "in_rev-vdW-DF2": {"apart": {"Al(CH3)2Cl2*": "Al to 1 Al and 1 Ir; C to 1 Al and 1 Ir; Cl to 1 Ir (×2)", "Ir(CO)3*": "Ir to 2 Al and 2 Ir; C to 1 Ir (×2)", "Al(CH3)Cl2*": "Al to 1 Al and 1 Ir; Cl to 1 Ir; Cl to 1 Al", "Ir(CH3)(CO)3*": "Ir to 1 Al and 2 Ir; C to 1 Ir (×2)"}, "along_the_path": {"before": {"eV_against_the_top_on_the_structures_mesh": -1.08, "parting_Al1–C2_Å": 1.95, "forming_C2–Ir12_Å": 5.46, "bonded": "Cl to 1 Ir (×2); Ir to 1 Al and 2 Ir; C to 1 Ir (×2)"}, "top": {"eV_against_the_top_on_the_structures_mesh": 0.0, "parting_Al1–C2_Å": 1.98, "forming_C2–Ir12_Å": 2.89, "bonded": "Cl to 1 Ir; Cl to 1 Al; Ir to 1 Al and 2 Ir; C to 1 Ir (×2)"}, "after": {"eV_against_the_top_on_the_structures_mesh": -0.99, "parting_Al1–C2_Å": 3.09, "forming_C2–Ir12_Å": 2.16, "bonded": "Cl to 1 Ir; Cl to 1 Al; Ir to 1 Al and 1 Ir; C to 1 Al and 1 Ir; O to 1 Al; C to 1 Ir"}}, "at_the_top": {"bonds_to_the_slab_Å": {"Cl10–Ir(s)": [2.56], "Cl11–Al(s)": [2.53], "Ir12–Al(s)": [2.45], "Ir12–Ir(s)": [2.76, 2.91], "C15–Ir(s)": [1.88], "C17–Ir(s)": [1.98]}, "own_bonds_Å": {"Al1–C2": 1.98, "Al1–C6": 1.95, "Al1–Cl10": 2.28, "Al1–Cl11": 2.26, "Ir12–C13": 1.85, "C13–O14": 1.16, "C15–O16": 1.17, "Ir12–C17": 2.07, "C17–O18": 1.19}, "bader_charge_e": -1.4, "bader_charges_e": {"Al1": 2.31, "C2": -0.69, "C6": -0.71, "Cl10": -0.71, "Cl11": -0.84, "Ir12": -0.06, "C13": 0.96, "O14": -1.09, "C15": 0.81, "O16": -1.1, "C17": 0.79, "O18": -1.09}, "work_function_eV": {"clean": 5.18, "with_it": 5.11}, "d_band_centre_of_the_bonded_atoms_when_clean_eV": -1.7, "largest_move_of_a_slab_atom_Å": 0.28, "wavenumbers_cm-1": "76i 37 47 50 58 62 71 78 85 87 88 90 108 111 125 139 158 167 195 204 221 299 325 339 352 403 425 447 449 453 481 486 515 525 555 610 659 669 682 1189 1208 1317 1375 1402 1404 1786 1910 1996 2637 2912 2934 3006 3011 3013", "structure_Å": "Al1 0.00 0.00 3.84; C2 -1.79 0.52 4.52; H3 -2.64 0.92 3.89; H4 -2.23 -0.26 5.16; H5 -1.58 1.41 5.14; C6 1.40 -0.40 5.13; H7 2.37 -0.56 4.63; H8 1.53 0.43 5.85; H9 1.18 -1.30 5.71; Cl10 0.02 -1.73 2.36; Cl11 0.64 1.70 2.50; Ir12 -3.28 0.24 2.05; C13 -3.65 -1.35 2.92; O14 -3.89 -2.34 3.47; C15 -2.61 2.75 1.85; O16 -2.59 3.27 2.89; C17 -5.27 0.78 1.89; O18 -5.96 1.06 2.81; Ir(s) -0.07 -1.30 -0.17; Al(s) -0.04 1.33 0.08; Al(s) -2.50 -0.56 -0.12; Ir(s) -5.05 0.48 -0.05; Ir(s) -2.55 2.22 0.05"}}, "notes": ["Whatever has over nine atoms other than H is in a wider cell than the rest. Each energy is taken against its own cell's clean slab.", "Past the top further bonds part, to give Ir(CH3)(CO)2* + Al(CH3)Cl2* + CO*, so the path doesn't end at the equation's products, and any backward rate follows only from detailed balance."], "run_times": ["a search for a fragment's poses with the learned potential PET-MAD (123 atoms): 602 s on 16 vCPUs (AMD EPYC).", "a search for a step's saddles with the learned potential PET-MAD (130 atoms): 3,857 s on 16 vCPUs (Intel Xeon).", "rev-vdW-DF2 search for a saddle and its ends in our DFT code, with the learned potential PET-MAD choosing the steps (130 atoms): 2,797 s on 16 vCPUs (Intel Xeon).", "rev-vdW-DF2 relaxation of a slab in our DFT code (112 atoms): 81 s on 16 vCPUs (AMD EPYC).", "rev-vdW-DF2 single point on a slab in our DFT code, with a search for lower electronic states, 3 runs (112 to 130 atoms): 57 to 647 s each on 16 vCPUs (AMD EPYC).", "r²SCAN+rVV10 single point on a slab in our DFT code, with a search for lower electronic states, 2 runs (112 to 130 atoms): 245 to 336 s each on 16 vCPUs (AMD EPYC, Intel Xeon).", "optB88-vdW single point on a slab in our DFT code, with a search for lower electronic states, 2 runs (112 to 130 atoms): 75 to 82 s each on 16 vCPUs (AMD EPYC).", "RPBE single point on a slab in our DFT code, with a search for lower electronic states, 2 runs (112 to 130 atoms): 50 to 65 s each on 16 vCPUs (AMD EPYC, Intel Xeon).", "searches for saddles and their ends with a learned potential, and not DFT (130 atoms): 19 s on one shared H100.", "rev-vdW-DF2 force constants of an adsorbate by finite differences in our DFT code, 3 runs (130 atoms): 930 to 1,094 s each on 16 vCPUs (AMD EPYC)."]}